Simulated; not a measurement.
{"formula": "IrCuIn4", "space_group": "P4/mmm", "property": "plasma frequency and Fermi velocity", "method": {"name": "r²SCAN", "program": "The DFT code and BoltzTraP2 26.3.1", "known_error": "In our tests on 28 metals, its plasma frequencies missed the measured ones by 13% in the median and were mostly too high, most of all in the magnets Fe and FeSn, at 1.7 and 2.6 times the measured."}, "notes": ["BoltzTraP2 interpolated the bands from 990 irreducible k-points. The sums over the Fermi surface are at 300 K, without spin–orbit coupling. The plasma frequency is Drude's, unscreened. All electrons are taken to have one mean free path λ, which isn't calculated. Correlations that make electrons heavier are left out."], "values": {"plasma_frequency_eV": 6.72, "rms_fermi_velocity_1e5_m_per_s": 9.06, "resistivity_times_mean_free_path_1e-16_ohm_m2": 10.4, "lowest_plasma_frequency_eV": 6.31, "highest_plasma_frequency_eV": 6.92, "resistivity_times_mean_free_path_along_best_axis_1e-16_ohm_m2": 9.78, "resistivity_times_mean_free_path_along_worst_axis_1e-16_ohm_m2": 11.8}, "structure": {"cell": {"a": 4.475, "c": 6.326}, "sites": [["Ir", "1a", 0, 0, 0], ["Cu", "1d", 0.5, 0.5, 0.5], ["In", "4i", 0, 0.5, 0.2511]], "relaxed_in": "r²SCAN", "starting_structure": "a calculated one from the Open Quantum Materials Database"}, "ground_state": {"method": "r²SCAN", "program": "dft", "energy_above_hull_meV_per_atom": 19, "magnetic_order": "none"}, "notes_on_the_results": {"notes": ["The plasma frequency is 6.92 eV in the ab plane and 6.31 along c, with a root mean square of 6.72. On their own k-mesh, these sums have 0.45 states per eV and atom at the Fermi level.", "The resistivity times λ is 9.78 × 10⁻¹⁶ Ω m² in the ab plane and 11.8 along c, with a harmonic mean of 10.4."]}, "run_times": {"this_property": ["r²SCAN single point with band energies, 2 runs (6 atoms, 392 k-points): 13 s (bands at 72 k-points) and 13 s (bands at 168 k-points) on 4 vCPUs (AMD EPYC).", "r²SCAN single point with band energies, 5 runs (6 atoms, 392 k-points): from 7 s (bands at 396 k-points) to 17 s (bands at 990 k-points) on 16 vCPUs (AMD EPYC), summing to 52 s.", "BoltzTraP2, band interpolation and Boltzmann transport, 4 runs (6 atoms, 6 bands): from 10 s (396 irreducible k-points) to 19 s (990 irreducible k-points) on 4 vCPUs (AMD EPYC), summing to 60 s.", "Together these used 20 vCPU-minutes."]}}